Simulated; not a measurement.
{"formula": "Rb2AgNbS4", "space_group": "Fddd", "property": "point defect", "of": {"defect": "Ba on Rb's site"}, "method": {"name": "r²SCAN+rVV10 supercell at one k-point, searched from several starting structures in PBEsol, corrected for its size, and set against HSE06's band edges", "program": "VASP 6.6.1, with our DFT code for the band edges and the permittivity, and pydefect 0.10.1 for the correction"}, "notes": ["Charges from +1 to −1 were calculated, in a supercell of 48 atoms whose images lie 11.1 Å apart. There, at one mean-value k-point, away from Γ, VASP relaxed eleven defect structures with PBEsol, and then, with r²SCAN+rVV10, the best at each charge that the defect held. A relaxation stops, often at its first step in the second functional, once it is predicted to gain under 4 meV more in the first or 8 meV in the second, and that gain is counted. One that runs out of steps may have up to 50 meV left. The size correction (after Kumagai and Oba) uses a static permittivity of 5.6 to 7.9 by axis.", "The remaining notes are on the crystal's structure and ground state.", "r²SCAN+rVV10 puts Cu's and Ag's filled d levels too high, so such a compound's gap is typically 0.6 to 1.1 eV too narrow, and can close."], "caution": "Some of these results are doubtful; see the notes after them.", "values": {"host_band_gap_eV": 3.13, "stable_charges": [1, 0], "further_charges_may_be_stable": true, "transition_levels": [{"charges": "+1/0", "above_valence_band_eV": 2.29, "below_conduction_band_eV": 0.84, "kind": "electron localised at the defect"}], "formation_energy_with_fermi_level_at_valence_band_top_eV": {"+1": -0.7, "0": 1.59}, "formation_energy_with_fermi_level_in_mid_gap_eV": 0.87, "growth_for_these_energies": {"favours_the_defect": "most", "chemical_potentials_from_elements_at_0_K_eV": {"Ba": -4.69, "Rb": -2.27}, "in_equilibrium_with": ["elemental Ag", "solid RbBaNbS₄ (structure by analogy)"]}, "unpaired_electrons": {"+1": 0, "0": 1}, "capture_of_a_carrier": {"charge_before": 0, "captures": "hole", "zero_phonon_line_eV": 2.29, "relaxation_energy_eV": 0.32, "mean_phonon_energy_meV": 34, "huang_rhys_factor": 9.4, "classical_barrier_to_nonradiative_capture_eV": 3.01, "emission_peak_if_radiative_eV": 1.97, "emission_width_at_300_K_eV": 0.32}}, "structure": {"origin_choice": 2, "cell": {"a": 5.906, "b": 13.459, "c": 23.266}, "sites": [["Rb", "16g", 0.125, 0.125, 0.4443], ["Ag", "8a", 0.125, 0.125, 0.125], ["Nb", "8b", 0.125, 0.125, 0.625], ["S", "32h", 0.0917, 0.2737, 0.9322]], "relaxed_in": "r²SCAN+rVV10", "starting_structure": "a measured one from the Crystallography Open Database"}, "ground_state": {"method": "r²SCAN+rVV10", "program": "our DFT code", "energy_above_hull_meV_per_atom": 0, "magnetic_order": "none"}, "notes_on_the_results": {"notes": ["Aligned by the mean electrostatic potential, HSE06's valence-band top lies 0.38 eV below r²SCAN+rVV10's, and its conduction-band bottom 0.31 eV above r²SCAN+rVV10's, whose gap is 2.45 eV with the supercell's settings. Unless it is said below, a deep level stays put while those edges move, so its depth changes by that edge's shift.", "At the level (+1/0) the electron is localised on a single Nb (one with 4 S neighbours). Its energy is taken from the orbital that it fills, in the distorted cell with that orbital empty, since r²SCAN would spread it out, and moves with the conduction-band bottom from r²SCAN to HSE06. It isn't known whether the defect can turn negative, since no starting structure put a second electron into the first one's distortion.", "At a charge of +1, it has 8 S at 3.28 to 3.76 Å, 2 Ag at 3.92 to 3.95 Å and 2 Nb at 3.94 Å, where Rb had 8 S at 3.42 to 3.74 Å, 2 Ag at 4.01 Å and 2 Nb at 4.01 Å. At a charge of 0 the defect has the localised electron. 61% of its orbital is on one Nb, with 8% on another Nb, 5.9 Å away. The first Nb's 4 bonds to S, of 2.30 Å, lengthen by between 0.02 and 0.06 Å.", "At a charge of 0 the defect can capture a hole from the valence-band top, which frees 2.29 eV. The atoms then move, by 2.6 amu^½ Å in mass-weighted distance, and give 0.32 eV to phonons, so the emission peaks at 1.97 eV. Of that relaxation, 0.16 eV is the correction for the cell's size, mostly for the ions' polarisation beyond it. The motion and its forces are only those within the cell. By the forces that set off that motion, the phonons' mean energy is 34 meV, and so the Huang–Rhys factor is 9.4. That makes the band 0.25 eV wide at half its height in the cold, and 0.32 eV at 300 K. The two states' parabolas cross 3.0 eV up, which is the classical barrier to capture without light. Any error in HSE06's gap passes into these energies. Stiff modes rule the phonons' mean energy, so the Huang–Rhys factor is a lower bound. In our tests in GaN, this method's emission peaks were 0.15 to 0.9 eV too low.", "At a charge of −1 the extra electrons spread widely from each of the search's usual starting structures that settled in PBEsol, whose conduction band lies too low. So four distorted starting structures were relaxed again at a k-point where that band lies 0.16 eV higher. None gave a settled structure with those electrons localised in the gap. A DX centre isn't ruled out.", "These further numbers aren't settled. A state at a charge of −1 isn't counted, since this method can't put a further, loosely held electron on the same footing as the trapped first one. If it is counted, then by r²SCAN+rVV10's own states, at +1, 0 and −1, without the trapped one, (0/−1) lies 0.21 eV below the conduction-band bottom. A carrier in a wide orbital is counted from its band edge there, and moves with it from r²SCAN to HSE06. The energy of so spread an electron depends on the cell. At its one k-point, the perfect crystal's lowest empty level lies 0.02 eV above the conduction-band bottom.", "By this method an electron also traps itself in the perfect crystal, by 0.17 eV, so no more than the rest of its depth binds it to the defect.", "With the Fermi level less than 0.70 eV above the valence-band top its energy is below zero, so it would form until it had pushed the Fermi level back.", "Only the nearest neighbours are listed, so longer bonds may be left out. HSE06 often makes so wide a gap too narrow, by a few tenths of an eV or, in the widest, by over 2 eV, so levels may lie further from one edge or both than is given, and one just inside the true gap may be missed. The edges' error also passes into the formation energies of charged states, and of those with a shallow or localised carrier."], "on_the_method": {"known_error": "Twenty donors' levels were 0.15 eV from measured ones on average, but the seven deeper than 0.1 eV were 0.4 off and the worst 1.4; formation energies were 0.5 eV off for Schottky and Frenkel pairs, nearly all in halides, and a like calculation of neutral oxygen vacancies was 0.8 eV off."}}, "run_times": {"this_property": ["Our DFT code, r²SCAN single point, 2 runs (16 atoms): 11 s (20 k-points) and 24 s (120 k-points) on 4 vCPUs (AMD EPYC).", "Our DFT code, r²SCAN single point with band energies (16 atoms, 20 k-points, bands at 64 k-points): 11 s on 16 vCPUs (AMD EPYC).", "Our DFT code, r²SCAN single point with band energies (16 atoms, 20 k-points, bands at 20 k-points): 22 s on 4 vCPUs (AMD EPYC).", "Our DFT code, HSE06 single point with band energies (16 atoms, 24 k-points, bands at 2 k-points): 3.4 min on 16 vCPUs (AMD EPYC).", "Our DFT code, r²SCAN single point with band energies (16 atoms, 75 k-points, bands at 4 k-points): 19 s on 4 vCPUs (AMD EPYC).", "Our DFT code, r²SCAN DFPT Γ-point phonons, permittivity and Born charges with their ground state (16 atoms, 40 k-points, further k-points of its own for the field's response): 55 s on 16 vCPUs (AMD EPYC).", "pydefect, finite-size charge corrections, 18 runs: 2 to 3 s each on 4 vCPUs, summing to 42 s.", "Its runs, timed or not, include those on the perfect crystal, and any on an element, but not those behind its hull of competing phases."]}}